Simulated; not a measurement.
{"series": "adsorption of a growth species, as the crystal changes (reaction: InCl(g) → InCl*; face: (111)A-2×2; cover: none)", "what_changes": "the crystal", "about": "These values are gathered from the members' own records, and the series may have further members that aren't given here. A pair of members is compared in the methods that have both. The methods disagree on it if two put it in opposite orders, each by more than any stated margin, and it's otherwise too close to tell if one is within that margin. Signs are counted likewise. A percentage is null where the mean size is within the margin. Agreement between methods doesn't show that they're right.", "quantities": [{"quantity": "the adsorption energy, in eV", "methods_and_checks": ["Plane-wave PAW DFT on slabs in the DFT code, with no zero-point terms. A learned potential proposed the structures, r²SCAN+rVV10 converged them, and any other method is a single point on those. This sort of step hasn't been checked against measurements. Where 17 of our saddles' energies from the gas were set against experiments, mostly for small molecules on silicon and metals, r²SCAN+rVV10 was off by 0.38 eV on average (70% of their mean size), and too low in 16. On the same structures the error was 0.30 eV (55%) in rev-vdW-DF2, 0.28 eV (51%) in RPBE. RPBE has no dispersion term, so can put a state that dispersion binds, as it does a large adsorbed molecule, far too high. The methods' agreement is therefore also counted without it."], "members": [{"member": "GaAs", "r²SCAN+rVV10": -0.65, "HSE06-D3(BJ)": -0.83, "rev-vdW-DF2": -0.5, "RPBE": 0.0, "ωB97M-V": -0.58}, {"member": "InP", "r²SCAN+rVV10": -1.13, "HSE06-D3(BJ)": -1.27, "rev-vdW-DF2": -0.77, "RPBE": -0.24}], "agreement": {"margin": 0.03, "all methods but RPBE": {"on_each_member's_sign": {"agree": 2, "disagree": 0}, "on_each_pair's_order": {"agree": 1, "disagree": 0}}, "all methods": {"on_each_member's_sign": {"agree": 1, "disagree": 0, "too_close_to_tell": 1}, "on_each_pair's_order": {"agree": 1, "disagree": 0}}, "HSE06-D3(BJ) against r²SCAN+rVV10": {"on_each_member's_sign": {"agree": 2, "disagree": 0}, "on_each_pair's_order": {"agree": 1, "disagree": 0}, "mean_difference": -0.16, "mean_absolute_difference_as_percent_of_the_mean_size": 18.0, "mean_absolute_difference_in_changes_between_members_as_percent_of_their_mean_size": 8.3}, "rev-vdW-DF2 against r²SCAN+rVV10": {"on_each_member's_sign": {"agree": 2, "disagree": 0}, "on_each_pair's_order": {"agree": 1, "disagree": 0}, "mean_difference": 0.255, "mean_absolute_difference_as_percent_of_the_mean_size": 28.7, "mean_absolute_difference_in_changes_between_members_as_percent_of_their_mean_size": 43.7}, "RPBE against r²SCAN+rVV10": {"on_each_member's_sign": {"agree": 1, "disagree": 0, "too_close_to_tell": 1}, "on_each_pair's_order": {"agree": 1, "disagree": 0}, "mean_difference": 0.77, "mean_absolute_difference_as_percent_of_the_mean_size": 86.5, "mean_absolute_difference_in_changes_between_members_as_percent_of_their_mean_size": 50.0}}}]}